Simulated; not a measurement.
{"formula": "LiGaPo2", "space_group": "I-42d", "property": "spin–orbit splittings at the band edges", "method": {"name": "r²SCAN with spin–orbit coupling", "program": "dft", "known_error": "In our tests on 11 semiconductors with no atom heavier than tellurium, r²SCAN's split-off energies were typically 5% under the measured ones (in Carrier and Wei, arXiv:cond-mat/0403409), while its gaps are usually too narrow, and its spin splittings have had only one test against measurement (Sakano et al., arXiv:1205.3005)."}, "notes": ["The bands, and so the gap, were made self-consistent with spin–orbit coupling, with no atom moved.", "Coordinates of k are in the reciprocal axes of the conventional cell.", "The remaining notes are on the crystal's structure and ground state.", "Nearly all the compounds of Po from which the hull is built are copies of like elements' compounds, so a missing competing phase is likelier than usual.", "The ground state's two gaps alone don't show whether spin–orbit coupling has inverted the bands.", "Without spin–orbit coupling, the gap in r²SCAN+rVV10 of a compound of Pb, Bi or Po can be far wider than the real one, as it is in PbTe and Bi₂Te₃.", "With spin–orbit coupling a gap in r²SCAN+rVV10 is usually too narrow, unless the bands are inverted, so it needn't be nearer the real one than the gap without."], "caution": "Some of these results are doubtful; see the notes after them.", "values": {"r²SCAN_gap_without_the_coupling_eV": 1.15, "r²SCAN_gap_with_the_coupling_eV": 0.38, "valence_top_at": "near k = (0.01, 0, 0)", "conduction_bottom_at": "near k = (0.01, 0, 0)", "valence_spin_splitting_meV": 5, "valence_spin_splitting_coefficient_α_eV_Å": 0.35, "conduction_spin_splitting_meV": 7, "conduction_spin_splitting_coefficient_α_eV_Å": 0.63}, "structure": {"cell": {"a": 6.534, "c": 12.141}, "sites": [["Li", "4a", 0, 0, 0], ["Ga", "4b", 0, 0, 0.5], ["Po", "8d", 0.2619, 0.25, 0.125]], "relaxed_in": "r²SCAN+rVV10", "starting_structure": "a calculated one, made by putting other elements into a structure from the Materials Project or the Crystallography Open Database, with its cell estimated from like compounds, by learned potentials and a fit to DFT's volumes"}, "ground_state": {"method": "r²SCAN+rVV10", "program": "dft", "energy_above_hull_meV_per_atom": 18, "magnetic_order": "none"}, "notes_on_the_results": {"notes": ["In so narrow a gap the coupling may have inverted the bands, which this calculation doesn't check.", "Without the coupling, the valence edge at Γ has three levels within 212 meV. With it, the second pair of levels there lies 162 meV lower than the first, and the third 2.02 eV lower. The closest fit to one threefold level has a split-off energy of 1.93 eV. That doesn't count as a value, since without the coupling another level lies 1.61 eV lower, and the coupling here may be strong enough to mingle the two.", "Without the coupling, the conduction edge isn't a threefold level that lies clear of the other bands, so it gets no split-off energy.", "Spins at the valence edge: the band's two branches lie 5.1 meV apart. The edge lies 0.007 Å⁻¹ from Γ, where time reversal makes them meet, and 1.3 meV higher than the band there. Near Γ they part by 2αk, with a linear coefficient α of 0.35 eV Å across [0 0 1] and next to nothing along it. The spins turn the opposite way to k as k goes round the point, in Dresselhaus's pattern. Their component along any one axis makes up at most 50% of their squared length, with each direction of k weighted by its splitting squared. Rashba's pattern makes up 0% of the spins' squared length, with the same weights.", "Spins at the conduction edge: the band's two branches lie 7.1 meV apart. The edge lies 0.006 Å⁻¹ from Γ, where time reversal makes them meet, and 1.8 meV lower than the band there. Near Γ they part by 2αk, with a linear coefficient α of 0.63 eV Å across [0 0 1] and next to nothing along it. The spins turn the opposite way to k as k goes round the point, in Dresselhaus's pattern. Their component along any one axis makes up at most 50% of their squared length, with each direction of k weighted by its splitting squared. Rashba's pattern makes up 0% of the spins' squared length, with the same weights."]}, "run_times": {"this_property": ["r²SCAN single point, 2 runs (8 atoms): 5 s (32 k-points) and 19 s (147 k-points) on 4 vCPUs (Intel Xeon).", "r²SCAN single point with band energies, 2 runs (8 atoms, 32 k-points): 6 s (bands at 3 k-points) and 50 s (bands at 39 k-points) on 4 vCPUs.", "r²SCAN+SOC single point with band energies (8 atoms, 32 k-points, with a search for the band edges over many further k-points): 2.0 min on 16 vCPUs (Intel Xeon).", "Together these used 37 vCPU-minutes."]}}